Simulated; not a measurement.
{"material": "amorphous SiO₂/largely crystalline HfO₂ with an oxide layer of 75% Th and 25% Al", "family": "dipole layers between amorphous silica and largely crystalline hafnia", "design": {"dopant": "Th", "codopant": "Al", "share": 25}, "added_cations_1e14_per_cm2": {"Al": 1.81, "Th": 5.44}, "method": "Learned potentials made this structure. NEP89 quenched the two films, and PET-MAD relaxed them, and then, with every mass set to 25 u, melted the middle of the stack at 5000 K, held it at 3200 K for 4.5 ps, cooled it to 1400 K in 9 ps and then to 100 K, and relaxed it. r²SCAN at 500 eV (PAW, Γ point, dipole correction) then relaxed it for up to 12 steps, towards 0.12 eV/Å. Atoms tagged 0 stayed where the potentials put them, and those tagged 2 moved as one body. The undoped stacks' and crystalline oxides' values were calculated beforehand in the DFT code, with the same PAW files. A threshold shift is the vacuum step of a blank, which is the same stack with a layer of HfO₂, less this stack's.", "check_against_measurements": "This method missed its check: for six elements, differences between mean shifts were 0.32 V off, where 0.25 was allowed and predicting no change gives 0.44. That supports a large change's direction, and not its size. The other quantities are unchecked. Measured with Al alone, in other stacks: +40 mV for each 10¹⁴/cm² (Suarez-Segovia et al., IEEE Electron Device Letters), and +0.12 V for 0.56 nm of its oxide (Zheng et al., IEEE Transactions on Electron Devices, 2022). No measured shift was compared for Th.", "limits": "There is no silicon channel, gate metal or fixed charge, and the layer was put at the interface by hand. The potentials have no explicit long-range electrostatics. PET-MAD's energies favour large dipoles more than r²SCAN's do, so it probably exaggerates differences between layers. The slab's free faces can set its gap. The melt's height is fixed by an assumed volume for each oxide, which the added thickness mostly repeats.", "note": "This is one small glass. Its step scatters from glass to glass by 0.6 to 1.2 V, depending on the layer, so only the mean of many is a prediction. A state's shares are as the DFT code divides it among the atoms, and another division would give other shares.", "zero_of_the_shifts": "The blank only adds HfO₂ to HfO₂, which should shift nothing, yet its vacuum step lies 0.26 ± 0.05 V from that of the stack with no layer, for an unknown cause. So the zero of these shifts is unsure by about that much, and those from the blank were mostly more negative than the measured ones. This layer's mean shift is negative from the blank and positive from the stack with no layer, so the calculation doesn't show which way it moves a threshold.", "threshold_shift_of_all_cells_V": {"mean": -0.252, "standard_error": 0.064, "cells": 127, "mean_from_the_stack_with_no_layer": 0.019}, "r2SCAN": {"vacuum_step_hafnia_less_silica_eV": -1.31, "slab_gap_eV": 4.422, "highest_filled_state_shares": {"O": 0.92, "Si": 0.01, "Hf": 0.01, "Th": 0.06, "Al": 0.0}, "lowest_empty_state_shares": {"O": 0.4, "Si": 0.0, "Hf": 0.58, "Th": 0.02, "Al": 0.0}, "threshold_shift_V": -0.392, "largest_force_left_eV_per_angstrom": 0.104, "dopants": {"Al": {"effective_coordination_number": 4.49, "oxygen_bond_angstrom": 1.799, "share_of_its_oxygens_on_Si": 0.0, "share_of_its_oxygens_on_Hf": 0.89}, "Th": {"effective_coordination_number": 5.52, "oxygen_bond_angstrom": 2.321, "share_of_its_oxygens_on_Si": 0.24, "share_of_its_oxygens_on_Hf": 0.69}}, "Si_O_Si_bridges": 45, "oxygens_on_one_Si": 6, "O_O_bonds": 0}, "structure_from_the_learned_potentials": {"cell_angstrom": [10.5, 10.5, 29.0], "elements": "O O O O O Si Si Si Si O Si Si O O O O O O O O Si Si O O Si Si O O O O Si O O Si Si O O Si O O Si Si Si Si O Si O O O O O O Si Si O O O Si O O O O O Si O O O O O Si O O Hf O Hf Hf Hf Hf O O O O O O O O O O O Hf O O O O O O O O O O O O O O Hf Hf Hf O O O O O Hf Hf Hf O O O O O Hf Hf Hf Hf Hf Hf O Hf O Hf Hf O O O O O Hf Hf O O Hf O O O O O O O Th Th O O Th O Al Th O O O Th O O Al O O Th O", "tags": "01101001111001001110010101100011110000111111101110000111000000000011100122111121112121122122212112121221121221212121121212212222112211112122211211111111111111111111111", "positions_angstrom": [[1.5, 6.109, 8.394], [0.154, 2.604, 11.018], [0.728, 0.053, 11.288], [9.453, 1.032, 5.067], [9.369, 8.468, 11.3], [4.208, 8.184, 6.072], [9.647, 2.476, 5.862], [9.319, 6.838, 11.1], [0.384, 9.014, 11.134], [3.862, 9.282, 10.504], [7.302, 4.229, 9.386], [3.072, 6.487, 8.26], [7.533, 4.379, 7.763], [9.371, 3.844, 12.98], [8.498, 3.562, 5.448], [2.8, 2.696, 7.386], [1.935, 1.456, 9.511], [0.259, 6.199, 11.603], [5.545, 7.538, 11.389], [9.347, 2.106, 7.425], [7.524, 4.675, 6.176], [9.207, 3.158, 11.526], [7.769, 8.031, 7.505], [2.998, 6.987, 12.046], [6.704, 9.218, 7.535], [0.246, 7.089, 8.729], [7.985, 6.413, 11.868], [3.265, 4.152, 5.301], [8.193, 6.123, 5.792], [9.105, 8.671, 5.265], [1.448, 6.826, 12.529], [5.915, 2.444, 12.542], [9.642, 0.688, 9.464], [6.584, 1.949, 11.159], [9.963, 10.041, 5.578], [0.976, 9.902, 5.059], [5.645, 8.907, 6.35], [2.952, 1.328, 8.25], [5.877, 0.544, 10.758], [9.405, 2.979, 16.451], [6.419, 6.164, 11.454], [4.003, 7.682, 10.924], [0.492, 1.253, 10.229], [6.319, 2.162, 14.119], [9.432, 6.537, 9.516], [2.338, 2.895, 5.829], [8.173, 1.887, 11.512], [3.724, 6.703, 9.694], [6.466, 5.5, 9.969], [3.351, 7.867, 7.425], [0.69, 3.065, 5.697], [9.98, 10.101, 7.2], [4.397, 5.188, 5.94], [4.988, 10.209, 9.706], [5.914, 9.139, 8.939], [5.756, 5.358, 12.663], [5.934, 4.643, 5.736], [2.359, 10.478, 5.674], [3.961, 5.355, 7.508], [3.424, 9.337, 5.252], [2.252, 0.192, 7.306], [2.692, 1.472, 5.079], [4.458, 0.77, 8.514], [8.807, 7.499, 6.398], [10.143, 7.243, 7.262], [4.354, 6.725, 5.325], [0.862, 8.314, 9.701], [8.661, 4.116, 10.299], [6.437, 2.904, 9.828], [9.003, 0.622, 7.982], [7.481, 0.161, 7.552], [6.805, 3.555, 14.846], [4.029, 5.022, 23.513], [5.179, 3.271, 23.938], [8.129, 8.376, 19.818], [5.664, 3.368, 18.636], [0.293, 6.755, 18.505], [0.344, 3.281, 17.917], [10.429, 3.281, 23.941], [9.525, 9.831, 19.923], [1.669, 10.477, 20.209], [1.725, 3.242, 20.278], [2.737, 3.279, 23.888], [9.41, 6.718, 20.104], [5.499, 5.023, 22.124], [6.933, 1.814, 18.157], [0.941, 6.76, 16.534], [5.498, 8.524, 22.121], [10.425, 10.28, 23.936], [7.84, 8.134, 16.454], [7.983, 10.278, 23.887], [8.025, 8.528, 21.93], [5.5, 1.526, 22.119], [2.035, 1.997, 17.95], [2.734, 10.276, 23.884], [4.254, 3.309, 20.068], [1.636, 5.004, 18.329], [2.778, 1.531, 21.929], [10.195, 1.068, 18.117], [2.776, 8.53, 21.924], [4.497, 1.706, 18.069], [5.176, 10.275, 23.934], [5.174, 6.773, 23.936], [9.6, 5.18, 17.953], [5.465, 6.702, 18.648], [1.364, 10.281, 22.411], [3.028, 1.625, 19.707], [8.027, 5.027, 21.932], [10.425, 6.777, 23.938], [4.139, 10.175, 19.566], [7.982, 6.781, 23.887], [9.113, 7.925, 17.949], [6.618, 3.275, 22.412], [5.853, 0.006, 18.288], [1.367, 3.281, 22.413], [3.811, 7.832, 17.936], [6.85, 6.676, 20.261], [8.029, 1.53, 21.931], [6.906, 10.235, 20.199], [7.986, 3.278, 23.888], [2.949, 4.973, 19.882], [4.027, 8.524, 23.51], [9.277, 8.528, 23.515], [8.322, 5.041, 19.679], [6.613, 6.775, 22.412], [9.28, 5.027, 23.516], [2.733, 6.78, 23.88], [4.032, 1.524, 23.512], [4.156, 6.759, 20.154], [2.649, 5.287, 16.459], [6.615, 10.276, 22.412], [0.248, 8.53, 22.125], [6.778, 5.084, 18.223], [6.939, 3.4, 20.243], [1.624, 6.783, 20.183], [7.604, 10.131, 16.994], [9.281, 1.53, 23.516], [2.945, 8.511, 19.698], [0.25, 1.534, 22.125], [2.778, 5.025, 21.927], [1.362, 6.779, 22.408], [9.592, 3.395, 19.624], [4.204, 5.02, 18.099], [0.248, 5.029, 22.123], [3.055, 9.308, 15.272], [8.114, 6.294, 15.376], [9.265, 8.969, 15.26], [5.885, 7.446, 16.188], [9.68, 4.793, 15.018], [8.513, 1.458, 19.74], [7.557, 1.143, 14.294], [1.136, 6.28, 13.997], [3.272, 1.076, 16.01], [6.574, 8.406, 18.424], [4.239, 8.296, 16.223], [1.019, 8.555, 15.138], [1.14, 4.0, 16.012], [1.275, 8.746, 18.364], [1.079, 8.456, 12.548], [5.627, 5.437, 14.834], [0.918, 0.335, 15.501], [4.817, 9.968, 16.713], [0.439, 10.172, 18.964], [3.974, 4.098, 15.577], [3.607, 6.742, 15.452], [9.113, 0.814, 15.801], [4.943, 1.586, 14.776]]}, "structure_after_r2SCAN": {"cell_angstrom": [10.5, 10.5, 29.0], "elements": "O O O O O Si Si Si Si O Si Si O O O O O O O O Si Si O O Si Si O O O O Si O O Si Si O O Si O O Si Si Si Si O Si O O O O O O Si Si O O O Si O O O O O Si O O O O O Si O O Hf O Hf Hf Hf Hf O O O O O O O O O O O Hf O O O O O O O O O O O O O O Hf Hf Hf O O O O O Hf Hf Hf O O O O O Hf Hf Hf Hf Hf Hf O Hf O Hf Hf O O O O O Hf Hf O O Hf O O O O O O O Th Th O O Th O Al Th O O O Th O O Al O O Th O", "tags": "01101001111001001110010101100011110000111111101110000111000000000011100122111121112121122122212112121221121221212121121212212222112211112122211211111111111111111111111", "positions_angstrom": [[1.5, 6.109, 8.394], [0.158, 2.6, 11.014], [0.714, 0.044, 11.294], [9.453, 1.032, 5.067], [9.348, 8.469, 11.279], [4.208, 8.184, 6.072], [9.647, 2.476, 5.862], [9.298, 6.837, 11.073], [0.364, 9.006, 11.118], [3.868, 9.272, 10.502], [7.306, 4.218, 9.379], [3.072, 6.487, 8.26], [7.533, 4.379, 7.763], [9.36, 3.802, 12.984], [8.498, 3.562, 5.448], [2.8, 2.696, 7.386], [1.934, 1.444, 9.509], [0.246, 6.193, 11.546], [5.545, 7.514, 11.392], [9.347, 2.106, 7.425], [7.524, 4.675, 6.176], [9.204, 3.148, 11.52], [7.769, 8.031, 7.505], [2.98, 6.987, 12.007], [6.704, 9.218, 7.535], [0.24, 7.083, 8.728], [7.976, 6.405, 11.848], [3.265, 4.152, 5.301], [8.193, 6.123, 5.792], [9.105, 8.671, 5.265], [1.439, 6.795, 12.479], [5.886, 2.452, 12.441], [9.649, 0.679, 9.457], [6.6, 1.925, 11.1], [9.963, 10.041, 5.578], [0.976, 9.902, 5.059], [5.645, 8.907, 6.35], [2.952, 1.328, 8.25], [5.915, 0.508, 10.72], [9.394, 2.898, 16.32], [6.409, 6.131, 11.451], [4.011, 7.675, 10.913], [0.492, 1.246, 10.23], [6.218, 2.051, 14.006], [9.412, 6.54, 9.491], [2.338, 2.895, 5.829], [8.183, 1.867, 11.47], [3.743, 6.695, 9.682], [6.459, 5.48, 9.959], [3.351, 7.867, 7.425], [0.69, 3.065, 5.697], [9.98, 10.101, 7.2], [4.397, 5.188, 5.94], [4.986, 10.194, 9.694], [5.898, 9.116, 8.923], [5.769, 5.298, 12.643], [5.934, 4.643, 5.736], [2.359, 10.478, 5.674], [3.961, 5.355, 7.508], [3.424, 9.337, 5.252], [2.252, 0.192, 7.306], [2.692, 1.472, 5.079], [4.458, 0.77, 8.514], [8.807, 7.499, 6.398], [10.143, 7.243, 7.262], [4.354, 6.725, 5.325], [0.848, 8.322, 9.683], [8.662, 4.113, 10.297], [6.459, 2.872, 9.766], [9.003, 0.622, 7.982], [7.481, 0.161, 7.552], [6.69, 3.382, 14.84], [4.022, 4.934, 23.361], [5.172, 3.183, 23.786], [8.097, 8.293, 19.664], [5.629, 3.291, 18.466], [0.244, 6.66, 18.373], [0.33, 3.156, 17.804], [10.422, 3.193, 23.79], [9.504, 9.736, 19.755], [1.643, 10.365, 20.055], [1.707, 3.153, 20.133], [2.73, 3.19, 23.736], [9.378, 6.616, 19.958], [5.492, 4.934, 21.972], [6.908, 1.751, 18.004], [0.818, 6.582, 16.38], [5.491, 8.436, 21.969], [10.418, 10.192, 23.784], [7.784, 8.066, 16.31], [7.976, 10.19, 23.735], [8.018, 8.44, 21.778], [5.493, 1.437, 21.967], [2.007, 1.87, 17.841], [2.727, 10.187, 23.732], [4.233, 3.233, 19.911], [1.589, 4.918, 18.218], [2.771, 1.442, 21.777], [10.157, 1.001, 17.996], [2.769, 8.441, 21.772], [4.466, 1.63, 17.924], [5.169, 10.186, 23.782], [5.167, 6.684, 23.784], [9.555, 5.089, 17.781], [5.425, 6.635, 18.523], [1.357, 10.192, 22.259], [3.028, 1.534, 19.573], [8.02, 4.938, 21.78], [10.418, 6.689, 23.786], [4.109, 10.095, 19.428], [7.975, 6.693, 23.735], [9.051, 7.817, 17.806], [6.61, 3.186, 22.26], [5.815, -0.067, 18.117], [1.36, 3.193, 22.261], [3.754, 7.76, 17.804], [6.828, 6.588, 20.106], [8.022, 1.442, 21.779], [6.894, 10.164, 20.043], [7.979, 3.19, 23.737], [2.925, 4.892, 19.739], [4.02, 8.435, 23.358], [9.27, 8.439, 23.363], [8.286, 4.952, 19.509], [6.606, 6.686, 22.26], [9.273, 4.939, 23.364], [2.726, 6.691, 23.728], [4.025, 1.436, 23.36], [4.127, 6.692, 20.027], [2.633, 5.189, 16.355], [6.608, 10.188, 22.26], [0.241, 8.441, 21.973], [6.73, 5.014, 18.048], [6.913, 3.318, 20.079], [1.593, 6.721, 20.031], [7.564, 10.068, 16.881], [9.274, 1.442, 23.364], [2.906, 8.434, 19.547], [0.243, 1.445, 21.973], [2.771, 4.936, 21.775], [1.355, 6.69, 22.257], [9.556, 3.313, 19.484], [4.164, 4.965, 17.971], [0.241, 4.94, 21.971], [2.973, 9.237, 15.168], [8.033, 6.231, 15.28], [9.207, 8.921, 15.134], [5.828, 7.427, 16.051], [9.722, 4.804, 15.034], [8.468, 1.366, 19.589], [7.42, 0.984, 14.138], [1.141, 6.208, 13.926], [3.186, 1.036, 15.869], [6.52, 8.334, 18.296], [4.184, 8.237, 16.091], [0.946, 8.492, 15.122], [1.161, 3.855, 15.92], [1.215, 8.67, 18.147], [1.051, 8.422, 12.524], [5.636, 5.337, 14.831], [0.818, 0.269, 15.419], [4.759, 9.908, 16.568], [0.416, 10.094, 18.803], [3.946, 3.971, 15.526], [3.581, 6.645, 15.36], [9.015, 0.775, 15.631], [4.809, 1.458, 14.56]]}, "run_times": ["melt and quench of 2 cells with the learned potential PET-MAD, 64 runs (167 atoms): 3,600 to 5,682 s each on 4 vCPUs (AMD EPYC).", "r²SCAN relaxation, 127 runs (167 atoms): 162 to 1,112 s each on 16 vCPUs (AMD EPYC, Intel Xeon).", "HSE06 single point, 4 runs (167 atoms): 688 to 862 s each on 16 vCPUs (AMD EPYC, Intel Xeon)."]}